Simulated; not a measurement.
{"formula": "Sr2U3S8", "space_group": "C2/m", "property": "electric field gradients and quadrupole couplings", "method": {"name": "r²SCAN+rVV10", "program": "dft", "known_error": "In our tests on 74 crystals, none a known magnet or with a U, 83 quadrupole couplings lay typically 10% from the measured ones, but small ones can be far off, and in four salts with nearly degenerate d orbitals Fe's Mössbauer splittings were mostly 1.6 to 3 times too large."}, "notes": ["The gradients are for atoms at rest. Vzz is the tensor's principal value of largest size. A coupling is the size of eQVzz/h, for the isotope's tabulated quadrupole moment Q (Stone, IAEA, INDC(NDS)-0833, 2021). A site's number counts its element's sites in the structure's order.", "Spin–orbit coupling is left out, which can move the gradients at and beside U. In our tests it moved some heavy elements' by next to nothing, and Bi's in Bi₂Se₃ by over half.", "The gradients are those of the magnetic state, whose order, uneven filling of the orbitals or slight distortion can give a site a gradient or an asymmetry that the structure's symmetry forbids. Where it makes a site's atoms differ, the largest is given. An NQR line leaves out the hyperfine field of that order, which would split it.", "The remaining notes are on the crystal's structure and ground state.", "A partly filled 5f shell has several states in r²SCAN, and a calculation can end in one that is up to 0.1 eV per atom above the lowest, with another gap and another ranking of the magnetic orders.", "The ground state's moments on uranium are the spins alone, without the orbital moments that spin–orbit coupling brings. The real moments on uranium, and their order, may be quite different, or they may vanish.", "r²SCAN puts the filled 5f levels of uranium too high and the empty ones too low, which can close a gap, and then makes its magnetic order unreliable.", "r²SCAN+rVV10 can give a metal moments that are too large, or that the real one lacks, and can choose the wrong order."], "caution": "Some of these results are doubtful; see the notes after them.", "structure": {"cell": {"a": 14.219, "b": 8.151, "c": 6.903, "beta": 110.35}, "sites": [["Sr", "4i", 0.2732, 0, 0.844], ["U", "2a", 0, 0, 0], ["U", "4h", 0, 0.259, 0.5], ["S", "4i", 0.1062, 0, 0.4152], ["S", "4i", 0.3874, 0, 0.5559], ["S", "8j", 0.1133, 0.2252, 0.9011]], "relaxed_in": "r²SCAN+rVV10", "starting_structure": "a calculated one from the Alexandria database"}, "values": {"sites": {"Sr": {"Vzz_1e21_V_per_m2": -2.48, "asymmetry": 0.48, "isotope": "87Sr", "quadrupole_coupling_size_MHz": 18.3, "highest_NQR_line_MHz": 2.99}, "U1": {"Vzz_1e21_V_per_m2": null}, "U2": {"Vzz_1e21_V_per_m2": null}, "S1": {"Vzz_1e21_V_per_m2": -1.05, "asymmetry": 0.81, "Vzz_axis": "at 81° to its shortest bond (to U)", "isotope": "33S", "quadrupole_coupling_size_MHz": 1.76, "highest_NQR_line_MHz": 0.973}, "S2": {"Vzz_1e21_V_per_m2": 0.48, "asymmetry": 0.73, "Vzz_axis": "at 89° to its shortest bond (to U)", "isotope": "33S", "quadrupole_coupling_size_MHz": 0.808, "highest_NQR_line_MHz": 0.438}, "S3": {"Vzz_1e21_V_per_m2": -0.85, "asymmetry": 0.16, "Vzz_axis": "at 41° to its shortest bond (to U)", "isotope": "33S", "quadrupole_coupling_size_MHz": 1.43, "highest_NQR_line_MHz": 0.716}}}, "ground_state": {"method": "r²SCAN+rVV10", "program": "dft", "energy_above_hull_meV_per_atom": 98, "magnetic_order": "ferromagnetic", "kind_of_order_is_decided_in_this_method": false}, "notes_on_the_results": {"notes": ["In 10²¹ V/m², Vzz comes out as −12.6 (asymmetry 0.20) at U1 and +10.8 (asymmetry 0.97) at U2. That isn't given as a value, since the f shell may be partly filled, and this calculation can't be relied on for which of its orbitals are filled.", "By Löwdin's projections, S1's p orbital along the axis of Vzz holds 1.54 electrons, and the two across it 1.51 each on average; S2's p orbital along the axis of Vzz holds 1.57 electrons, and the two across it 1.51 each on average; S3's p orbital along the axis of Vzz holds 1.56 electrons, and the two across it 1.54 each on average. These counts move charge from anions to cations, so they compare only between sites with like neighbours, and to about 0.03 electron. In our tests an imbalance of under 0.2 electron followed the gradient poorly.", "At Sr, a coarser mesh of k-points may change the gradient by up to a quarter, or by 0.04 × 10²¹ V/m² where it is small.", "Where the asymmetry is near 1, Vzz's sign and axis say little.", "The remaining notes are on the crystal's structure and ground state.", "The magnetic order is undecided, since the lowest states are too close to rank with confidence."]}, "run_times": {"this_property": ["r²SCAN+rVV10 single point with electric field gradients, 2 runs (13 atoms, spin-polarised): 3.4 min (216 k-points) and 5.5 min (512 k-points) on 16 vCPUs (Intel Xeon).", "r²SCAN+rVV10 single point (13 atoms, 256 k-points, spin-polarised): 2.3 min on 16 vCPUs (Intel Xeon).", "Together these used 3.0 vCPU-hours."]}}